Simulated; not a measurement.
{"material": "Al₀.₆₈₇₅Ga₀.₃₁₂₅Sb/MgS₀.₅₆₂₅Te₀.₄₃₇₅ on Al₀.₆₈₇₅Ga₀.₃₁₂₅Sb(110)", "family": "junctions between semiconductors of different families", "design": {"substrate": "Al0.6875Ga0.3125Sb", "face": "110", "first": "Al0.6875Ga0.3125Sb", "second": "MgS0.5625Te0.4375"}, "junction": "Al₀.₆₈₇₅Ga₀.₃₁₂₅Sb/MgS₀.₅₆₂₅Te₀.₄₃₇₅ on Al₀.₆₈₇₅Ga₀.₃₁₂₅Sb(110)", "substrate": "Al0.6875Ga0.3125Sb", "face": "110", "method": "VASP. Each layer is strained to the substrate's lattice and relaxed in r²SCAN+rVV10. Its band edges are HSE06's, plus the shift that spin–orbit coupling gives the valence edge in r²SCAN. A superlattice of the two, relaxed in r²SCAN, lines them up. An alloy's conduction edge is the centre of its lowest unfolded valley. Its valence edge comes from the centre of its cell's three top levels, split again by the standard three-band formula, with its parents' calculated splitting under this strain and the cell's own strength of spin–orbit coupling.", "check_against_measurements": {"summary": "Against 14 measured junctions between families, the barrier for holes missed by 0.38 eV on average and by up to 0.75. Ten have germanium or its tin alloy as one side, six of them from one laboratory, and all ten steps came out too large in size. Only two join a III–V to a II–VI, and both came out about 0.2 eV too small. The other two, with silicon and copper chloride, came out 0.6 eV too small, and silicon-rich layers were left out of these rules after that was seen. Ten were measured on (001), where the offset depends on the interface's make-up, and all were calculated on (110). Barriers for electrons missed by 0.34 on average, their changes were no better than predicting none, and the gaps weren't scored.", "properties": {"barrier for holes": {"bar": "missed, with values 0.38 eV off on average against a bar of 0.34, though its error in a change is 0.17 where predicting no change has 0.49", "least_change_taken_as_resolved": "0.65 eV"}}, "failed": {"barrier for electrons": "an error in a change of 0.34 eV, against a bar of 0.17 and 0.33 for predicting no change"}}, "limits": "The atoms are at rest and the interfaces abrupt. Each layer is taken as coherent and uniform, whether or not it could be grown so. This method's gaps are mostly too small, by up to about 0.3 eV in cubic III–V compounds, 0.5 in cubic II–VI ones and 0.9 in ZnO, so it can close a narrow gap that is really open. Real interfaces between families mix and dope each other, which is left out. Against the centre of the top levels in cells of 256 atoms, in r²SCAN without spin–orbit coupling, an alloy's valence edge was mostly within 0.04 eV, but up to 0.12 too low in alloys of very unlike anions, whose highest, partly localised level lay up to 0.18 above it. The small cell also mixes the valleys, so the conduction edge can lie 0.3 eV above the cell's lowest level, and is then uncertain by about 0.1.", "definition": "A barrier is the step in energy that a carrier meets in passing from the first layer into the second, as the mean of the superlattice's two interfaces. For electrons it is the second layer's conduction edge less the first's, and for holes the first layer's valence edge less the second's.", "barriers_eV": {"HSE06": {"electrons": -0.284, "holes": 1.405}, "HSE06 with spin–orbit coupling": {"electrons": -0.284, "holes": 1.535}}, "alignment_as_calculated": "of type II, with electrons in the second layer and holes in the first, whose edges lie 1.08 eV apart, though its smaller barrier is near enough to zero for the method's error to change the type", "first_layer": {"material": "Al0.6875Ga0.3125Sb", "cell": "one special quasirandom structure of 32 atoms", "unstrained_a_by_Vegards_law_A": 6.147, "mean_strain_in_plane_percent": 0.0, "strain_along_growth_axis_percent": 0.08, "mean_tensile_stress_in_plane_GPa": -0.0, "mean_bond_lengths_A": {"Al–Sb": 2.666, "Ga–Sb": 2.654}, "band_gap_eV": {"HSE06": 1.574, "HSE06 with spin–orbit coupling": 1.365}, "HSE06_valleys_above_conduction_edge_eV": {"L": [0.01, 0.01, 0.01, 0.0], "Δ": [0.04, 0.04, 0.03], "X": [0.1, 0.1, 0.1], "Γ": [0.14]}, "splitting_of_top_two_valence_bands_from_its_parents_under_this_strain_eV": 0.0, "small_cells_own_highest_level_above_the_valence_edge_eV": 0.002, "structure_before_relaxing": {"cell_A": [[8.693, 0.0, 0.0], [0.0, 12.294, 0.0], [0.0, 0.0, 8.693]], "symbols": ["Al", "Sb", "Al", "Sb", "Ga", "Sb", "Al", "Sb", "Al", "Sb", "Al", "Sb", "Al", "Sb", "Ga", "Sb", "Al", "Sb", "Al", "Sb", "Al", "Sb", "Al", "Sb", "Al", "Sb", "Ga", "Sb", "Ga", "Sb", "Ga", "Sb"], "positions_A": [[0.0, 0.0, 1.087], [0.0, 1.537, 3.26], [2.173, 3.074, 3.26], [2.173, 4.61, 1.087], [0.0, 0.0, 5.433], [0.0, 1.537, 7.607], [2.173, 3.074, 7.607], [2.173, 4.61, 5.433], [0.0, 6.147, 1.087], [0.0, 7.684, 3.26], [2.173, 9.22, 3.26], [2.173, 10.757, 1.087], [0.0, 6.147, 5.433], [0.0, 7.684, 7.607], [2.173, 9.22, 7.607], [2.173, 10.757, 5.433], [4.347, 0.0, 1.087], [4.347, 1.537, 3.26], [6.52, 3.074, 3.26], [6.52, 4.61, 1.087], [4.347, 0.0, 5.433], [4.347, 1.537, 7.607], [6.52, 3.074, 7.607], [6.52, 4.61, 5.433], [4.347, 6.147, 1.087], [4.347, 7.684, 3.26], [6.52, 9.22, 3.26], [6.52, 10.757, 1.087], [4.347, 6.147, 5.433], [4.347, 7.684, 7.607], [6.52, 9.22, 7.607], [6.52, 10.757, 5.433]]}, "structure_after_relaxing": {"cell_A": [[8.693, 0.0, 0.0], [0.0, 12.294, 0.0], [0.0, 0.0, 8.7]], "symbols": ["Al", "Sb", "Al", "Sb", "Ga", "Sb", "Al", "Sb", "Al", "Sb", "Al", "Sb", "Al", "Sb", "Ga", "Sb", "Al", "Sb", "Al", "Sb", "Al", "Sb", "Al", "Sb", "Al", "Sb", "Ga", "Sb", "Ga", "Sb", "Ga", "Sb"], "positions_A": [[-0.001, -0.013, 1.085], [-0.0, 1.524, 3.273], [2.174, 3.074, 3.268], [2.172, 4.614, 1.088], [-0.002, -0.012, 5.442], [-0.002, 1.528, 7.605], [2.175, 3.074, 7.609], [2.18, 4.625, 5.438], [-0.003, 6.159, 1.086], [-0.008, 7.692, 3.262], [2.171, 9.221, 3.267], [2.175, 10.744, 1.079], [-0.003, 6.161, 5.438], [-0.0, 7.699, 7.612], [2.173, 9.222, 7.607], [2.166, 10.756, 5.445], [4.348, -0.012, 1.084], [4.347, 1.529, 3.262], [6.519, 3.074, 3.268], [6.522, 4.61, 1.086], [4.347, -0.008, 5.44], [4.349, 1.532, 7.613], [6.519, 3.074, 7.609], [6.513, 4.621, 5.44], [4.35, 6.156, 1.088], [4.354, 7.688, 3.273], [6.52, 9.221, 3.266], [6.519, 10.738, 1.085], [4.349, 6.16, 5.442], [4.347, 7.696, 7.605], [6.521, 9.221, 7.606], [6.527, 10.748, 5.437]]}}, "second_layer": {"material": "MgS0.5625Te0.4375", "cell": "one special quasirandom structure of 32 atoms", "unstrained_a_by_Vegards_law_A": 5.999, "mean_strain_in_plane_percent": 2.47, "strain_along_growth_axis_percent": -1.93, "mean_tensile_stress_in_plane_GPa": 2.4, "mean_bond_lengths_A": {"Mg–S": 2.516, "Mg–Te": 2.783}, "band_gap_eV": {"HSE06": 2.696, "HSE06 with spin–orbit coupling": 2.617}, "HSE06_valleys_above_conduction_edge_eV": {"Γ": [0.0], "X": [0.56, 0.56, 0.52], "Δ": [0.73, 0.73, 0.67], "L": [1.3, 1.3, 1.46, 1.46]}, "splitting_of_top_two_valence_bands_from_its_parents_under_this_strain_eV": 0.177, "small_cells_own_highest_level_above_the_valence_edge_eV": 0.1, "structure_before_relaxing": {"cell_A": [[8.693, 0.0, 0.0], [0.0, 12.294, 0.0], [0.0, 0.0, 8.361]], "symbols": ["Mg", "S", "Mg", "S", "Mg", "Te", "Mg", "S", "Mg", "S", "Mg", "S", "Mg", "Te", "Mg", "Te", "Mg", "S", "Mg", "S", "Mg", "S", "Mg", "Te", "Mg", "S", "Mg", "Te", "Mg", "Te", "Mg", "Te"], "positions_A": [[0.0, 0.0, 1.045], [0.0, 1.537, 3.135], [2.173, 3.074, 3.135], [2.173, 4.61, 1.045], [0.0, 0.0, 5.225], [0.0, 1.537, 7.316], [2.173, 3.074, 7.316], [2.173, 4.61, 5.225], [0.0, 6.147, 1.045], [0.0, 7.684, 3.135], [2.173, 9.22, 3.135], [2.173, 10.757, 1.045], [0.0, 6.147, 5.225], [0.0, 7.684, 7.316], [2.173, 9.22, 7.316], [2.173, 10.757, 5.225], [4.347, 0.0, 1.045], [4.347, 1.537, 3.135], [6.52, 3.074, 3.135], [6.52, 4.61, 1.045], [4.347, 0.0, 5.225], [4.347, 1.537, 7.316], [6.52, 3.074, 7.316], [6.52, 4.61, 5.225], [4.347, 6.147, 1.045], [4.347, 7.684, 3.135], [6.52, 9.22, 3.135], [6.52, 10.757, 1.045], [4.347, 6.147, 5.225], [4.347, 7.684, 7.316], [6.52, 9.22, 7.316], [6.52, 10.757, 5.225]]}, "structure_after_relaxing": {"cell_A": [[8.693, 0.0, 0.0], [0.0, 12.294, 0.0], [0.0, 0.0, 8.321]], "symbols": ["Mg", "S", "Mg", "S", "Mg", "Te", "Mg", "S", "Mg", "S", "Mg", "S", "Mg", "Te", "Mg", "Te", "Mg", "S", "Mg", "S", "Mg", "S", "Mg", "Te", "Mg", "S", "Mg", "Te", "Mg", "Te", "Mg", "Te"], "positions_A": [[0.192, -0.02, 1.22], [0.058, 1.668, 3.044], [2.185, 3.054, 3.115], [2.203, 4.578, 1.14], [-0.0, 0.195, 5.011], [0.038, 1.681, 7.347], [2.317, 3.29, 7.305], [2.209, 4.561, 5.117], [0.001, 5.869, 1.21], [0.057, 7.571, 3.058], [2.191, 9.029, 2.941], [2.216, 10.825, 1.153], [0.217, 6.07, 5.028], [0.088, 7.591, 7.343], [2.198, 9.415, 7.468], [2.214, 10.835, 5.1], [4.16, 0.143, 1.057], [4.288, 1.66, 3.054], [6.509, 2.879, 2.946], [6.481, 4.566, 1.132], [4.333, 0.367, 5.194], [4.262, 1.684, 7.351], [6.318, 3.101, 7.47], [6.509, 4.587, 5.127], [4.343, 5.919, 1.216], [4.287, 7.595, 3.044], [6.503, 8.849, 3.117], [6.485, 10.837, 1.142], [4.163, 6.091, 4.982], [4.29, 7.587, 7.316], [6.535, 9.196, 7.279], [6.469, 10.845, 5.101]]}}, "superlattice_before_relaxing": {"cell_A": [[8.693, 0.0, 0.0], [0.0, 12.294, 0.0], [0.0, 0.0, 34.042]], "symbols": ["Al", "Sb", "Al", "Sb", "Ga", "Sb", "Al", "Sb", "Al", "Sb", "Al", "Sb", "Al", "Sb", "Ga", "Sb", "Al", "Sb", "Al", "Sb", "Al", "Sb", "Al", "Sb", "Al", "Sb", "Ga", "Sb", "Ga", "Sb", "Ga", "Sb", "Al", "Sb", "Al", "Sb", "Ga", "Sb", "Al", "Sb", "Al", "Sb", "Al", "Sb", "Al", "Sb", "Ga", "Sb", "Al", "Sb", "Al", "Sb", "Al", "Sb", "Al", "Sb", "Al", "Sb", "Ga", "Sb", "Ga", "Sb", "Ga", "Sb", "Mg", "S", "Mg", "S", "Mg", "Te", "Mg", "S", "Mg", "S", "Mg", "S", "Mg", "Te", "Mg", "Te", "Mg", "S", "Mg", "S", "Mg", "S", "Mg", "Te", "Mg", "S", "Mg", "Te", "Mg", "Te", "Mg", "Te", "Mg", "S", "Mg", "S", "Mg", "Te", "Mg", "S", "Mg", "S", "Mg", "S", "Mg", "Te", "Mg", "Te", "Mg", "S", "Mg", "S", "Mg", "S", "Mg", "Te", "Mg", "S", "Mg", "Te", "Mg", "Te", "Mg", "Te"], "positions_A": [[8.692, 12.281, 1.085], [8.693, 1.524, 3.273], [2.174, 3.074, 3.268], [2.172, 4.614, 1.088], [8.691, 12.282, 5.442], [8.692, 1.528, 7.605], [2.175, 3.074, 7.609], [2.18, 4.625, 5.438], [8.69, 6.159, 1.086], [8.685, 7.692, 3.262], [2.171, 9.221, 3.267], [2.175, 10.744, 1.079], [8.69, 6.161, 5.438], [8.693, 7.699, 7.612], [2.173, 9.222, 7.607], [2.166, 10.756, 5.445], [4.348, 12.282, 1.084], [4.347, 1.529, 3.262], [6.519, 3.074, 3.268], [6.522, 4.61, 1.086], [4.347, 12.286, 5.44], [4.349, 1.532, 7.613], [6.519, 3.074, 7.609], [6.513, 4.621, 5.44], [4.35, 6.156, 1.088], [4.354, 7.688, 3.273], [6.52, 9.221, 3.266], [6.519, 10.738, 1.085], [4.349, 6.16, 5.442], [4.347, 7.696, 7.605], [6.521, 9.221, 7.606], [6.527, 10.748, 5.437], [8.692, 12.281, 9.786], [8.693, 1.524, 11.973], [2.174, 3.074, 11.968], [2.172, 4.614, 9.788], [8.691, 12.282, 14.143], [8.692, 1.528, 16.305], [2.175, 3.074, 16.309], [2.18, 4.625, 14.139], [8.69, 6.159, 9.786], [8.685, 7.692, 11.963], [2.171, 9.221, 11.967], [2.175, 10.744, 9.78], [8.69, 6.161, 14.139], [8.693, 7.699, 16.312], [2.173, 9.222, 16.307], [2.166, 10.756, 14.145], [4.348, 12.282, 9.785], [4.347, 1.529, 11.963], [6.519, 3.074, 11.968], [6.522, 4.61, 9.786], [4.347, 12.286, 14.141], [4.349, 1.532, 16.313], [6.519, 3.074, 16.309], [6.513, 4.621, 14.14], [4.35, 6.156, 9.788], [4.354, 7.688, 11.974], [6.52, 9.221, 11.966], [6.519, 10.738, 9.786], [4.349, 6.16, 14.142], [4.347, 7.696, 16.305], [6.521, 9.221, 16.306], [6.527, 10.748, 14.137], [0.192, 12.274, 18.621], [0.058, 1.668, 20.445], [2.185, 3.054, 20.516], [2.203, 4.578, 18.541], [8.693, 0.195, 22.412], [0.038, 1.681, 24.748], [2.317, 3.29, 24.706], [2.209, 4.561, 22.518], [0.001, 5.869, 18.611], [0.057, 7.571, 20.459], [2.191, 9.029, 20.342], [2.216, 10.825, 18.554], [0.217, 6.07, 22.429], [0.088, 7.591, 24.744], [2.198, 9.415, 24.869], [2.214, 10.835, 22.501], [4.16, 0.143, 18.458], [4.288, 1.66, 20.455], [6.509, 2.879, 20.347], [6.481, 4.566, 18.533], [4.333, 0.367, 22.595], [4.262, 1.684, 24.752], [6.318, 3.101, 24.871], [6.509, 4.587, 22.527], [4.343, 5.919, 18.617], [4.287, 7.595, 20.445], [6.503, 8.849, 20.517], [6.485, 10.837, 18.542], [4.163, 6.091, 22.382], [4.29, 7.587, 24.717], [6.535, 9.196, 24.68], [6.469, 10.845, 22.502], [0.192, 12.274, 26.942], [0.058, 1.668, 28.765], [2.185, 3.054, 28.837], [2.203, 4.578, 26.861], [8.693, 0.195, 30.733], [0.038, 1.681, 33.068], [2.317, 3.29, 33.027], [2.209, 4.561, 30.839], [0.001, 5.869, 26.931], [0.057, 7.571, 28.779], [2.191, 9.029, 28.663], [2.216, 10.825, 26.875], [0.217, 6.07, 30.749], [0.088, 7.591, 33.065], [2.198, 9.415, 33.19], [2.214, 10.835, 30.822], [4.16, 0.143, 26.778], [4.288, 1.66, 28.775], [6.509, 2.879, 28.667], [6.481, 4.566, 26.853], [4.333, 0.367, 30.916], [4.262, 1.684, 33.072], [6.318, 3.101, 33.191], [6.509, 4.587, 30.848], [4.343, 5.919, 26.938], [4.287, 7.595, 28.766], [6.503, 8.849, 28.838], [6.485, 10.837, 26.863], [4.163, 6.091, 30.703], [4.29, 7.587, 33.038], [6.535, 9.196, 33.0], [6.469, 10.845, 30.822]]}, "superlattice_after_relaxing": {"cell_A": [[8.693, 0.0, 0.0], [0.0, 12.294, 0.0], [0.0, 0.0, 34.042]], "symbols": ["Al", "Sb", "Al", "Sb", "Ga", "Sb", "Al", "Sb", "Al", "Sb", "Al", "Sb", "Al", "Sb", "Ga", "Sb", "Al", "Sb", "Al", "Sb", "Al", "Sb", "Al", "Sb", "Al", "Sb", "Ga", "Sb", "Ga", "Sb", "Ga", "Sb", "Al", "Sb", "Al", "Sb", "Ga", "Sb", "Al", "Sb", "Al", "Sb", "Al", "Sb", "Al", "Sb", "Ga", "Sb", "Al", "Sb", "Al", "Sb", "Al", "Sb", "Al", "Sb", "Al", "Sb", "Ga", "Sb", "Ga", "Sb", "Ga", "Sb", "Mg", "S", "Mg", "S", "Mg", "Te", "Mg", "S", "Mg", "S", "Mg", "S", "Mg", "Te", "Mg", "Te", "Mg", "S", "Mg", "S", "Mg", "S", "Mg", "Te", "Mg", "S", "Mg", "Te", "Mg", "Te", "Mg", "Te", "Mg", "S", "Mg", "S", "Mg", "Te", "Mg", "S", "Mg", "S", "Mg", "S", "Mg", "Te", "Mg", "Te", "Mg", "S", "Mg", "S", "Mg", "S", "Mg", "Te", "Mg", "S", "Mg", "Te", "Mg", "Te", "Mg", "Te"], "positions_A": [[8.7, 12.411, 1.241], [8.69, 1.731, 3.362], [2.18, 3.258, 3.352], [2.194, 4.688, 1.124], [8.692, 12.469, 5.513], [8.693, 1.727, 7.671], [2.174, 3.277, 7.685], [2.175, 4.827, 5.509], [8.7, 6.182, 1.206], [8.679, 7.904, 3.259], [2.179, 9.443, 3.336], [2.199, 10.953, 1.151], [8.691, 6.378, 5.464], [8.697, 7.883, 7.666], [2.174, 9.411, 7.705], [2.164, 10.939, 5.539], [4.33, 12.527, 1.031], [4.349, 1.722, 3.268], [6.512, 3.27, 3.389], [6.502, 4.703, 1.175], [4.344, 12.47, 5.461], [4.347, 1.728, 7.646], [6.519, 3.271, 7.706], [6.517, 4.828, 5.544], [4.341, 6.217, 1.268], [4.35, 7.896, 3.335], [6.501, 9.454, 3.334], [6.488, 10.962, 1.151], [4.347, 6.357, 5.502], [4.344, 7.879, 7.673], [6.521, 9.4, 7.685], [6.526, 10.936, 5.527], [8.693, 12.476, 9.847], [8.692, 1.709, 12.036], [2.178, 3.246, 12.071], [2.173, 4.793, 9.887], [8.694, 12.511, 14.227], [8.707, 1.688, 16.427], [2.179, 3.239, 16.444], [2.185, 4.791, 14.253], [8.693, 6.342, 9.844], [8.687, 7.883, 12.016], [2.174, 9.418, 12.07], [2.178, 10.942, 9.876], [8.707, 6.339, 14.183], [8.714, 7.767, 16.409], [2.182, 9.317, 16.343], [2.17, 10.966, 14.262], [4.349, 12.483, 9.834], [4.353, 1.707, 12.033], [6.52, 3.259, 12.086], [6.523, 4.793, 9.896], [4.348, 12.519, 14.255], [4.334, 1.677, 16.488], [6.516, 3.215, 16.436], [6.512, 4.802, 14.272], [4.349, 6.337, 9.852], [4.355, 7.881, 12.023], [6.521, 9.42, 12.023], [6.519, 10.935, 9.846], [4.337, 6.343, 14.173], [4.342, 7.759, 16.389], [6.526, 9.242, 16.201], [6.527, 10.957, 14.192], [0.21, 12.144, 18.527], [0.062, 1.5, 20.393], [2.178, 2.878, 20.442], [2.172, 4.476, 18.467], [8.695, 0.017, 22.346], [0.051, 1.495, 24.684], [2.331, 3.106, 24.626], [2.205, 4.377, 22.448], [0.006, 5.868, 18.487], [0.064, 7.392, 20.45], [2.177, 8.826, 20.233], [2.178, 10.581, 18.44], [0.203, 5.858, 22.379], [0.068, 7.406, 24.673], [2.175, 9.225, 24.744], [2.216, 10.656, 22.385], [4.147, -0.156, 18.629], [4.286, 1.497, 20.502], [6.515, 2.683, 20.216], [6.526, 4.467, 18.422], [4.33, 0.184, 22.599], [4.275, 1.508, 24.726], [6.338, 2.924, 24.772], [6.497, 4.392, 22.413], [4.346, 5.854, 18.466], [4.283, 7.405, 20.403], [6.517, 8.627, 20.446], [6.524, 10.623, 18.491], [4.15, 5.907, 22.339], [4.282, 7.406, 24.668], [6.523, 9.018, 24.595], [6.466, 10.666, 22.409], [0.2, 12.091, 26.882], [0.061, 1.485, 28.703], [2.186, 2.873, 28.72], [2.205, 4.402, 26.767], [8.685, -0.006, 30.659], [0.031, 1.517, 32.995], [2.354, 3.092, 32.871], [2.208, 4.382, 30.716], [0.001, 5.687, 26.855], [0.062, 7.369, 28.713], [2.189, 8.833, 28.527], [2.213, 10.634, 26.75], [0.193, 5.855, 30.681], [0.021, 7.509, 32.933], [2.164, 9.255, 33.029], [2.202, 10.649, 30.651], [4.156, -0.049, 26.734], [4.288, 1.475, 28.715], [6.514, 2.685, 28.558], [6.487, 4.381, 26.758], [4.338, 0.124, 30.82], [4.3, 1.458, 33.004], [6.32, 2.928, 33.089], [6.49, 4.392, 30.733], [4.346, 5.729, 26.89], [4.289, 7.403, 28.719], [6.515, 8.648, 28.765], [6.492, 10.647, 26.795], [4.159, 5.914, 30.677], [4.323, 7.522, 32.974], [6.526, 9.204, 33.08], [6.477, 10.646, 30.751]]}, "run_times": ["r²SCAN+rVV10 relaxation of a strained layer in VASP, 2 runs (32 atoms): 847 to 4,568 s each on 16 vCPUs (AMD EPYC, Intel Xeon).", "r²SCAN and HSE06 levels of a strained layer in VASP, 2 runs (32 atoms): 1,308 to 1,327 s each on 16 vCPUs (AMD EPYC, Intel Xeon).", "r²SCAN levels of a strained layer, without and with spin–orbit coupling, in VASP, 2 runs (32 atoms): 670 to 750 s each on 16 vCPUs (AMD EPYC, Intel Xeon).", "r²SCAN relaxation of the superlattice in VASP (128 atoms): 4,088 s on 60 vCPUs (AMD EPYC)."]}